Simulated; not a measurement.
{"formula": "Y2MgS4", "space_group": "Fd-3m", "property": "point defect", "of": {"defect": "Mg on Y's site"}, "method": {"name": "HSE06 supercell at one k-point, with the atoms held where r²SCAN left them after a search in PBEsol, and corrected for its size", "program": "VASP 6.6.1, with our DFT code for the band gap and the permittivities, and pydefect 0.10.1 for the correction", "known_error": "This sort of defect wasn't checked systematically, but donors' levels deeper than 0.1 eV were 0.3 eV from measured ones on average, and anion vacancies' 0.5 eV; it binds localised holes less deeply than our study in r²SCAN, by up to 2 eV in the widest gaps."}, "notes": ["This Mg has no valence electron left to give once the defect's charge is −1, so at +1 the further holes are on the host's atoms. Only the nearest neighbours are listed, so longer bonds may be left out.", "The remaining notes are on the crystal's structure and ground state.", "The gap in r²SCAN is typically 20 to 30% too narrow, by our tests."], "caution": "Some of these results are doubtful; see the notes after them.", "values": {"host_band_gap_eV": 2.78, "stable_charges": null, "transition_levels": [{"charges": "+2/+1", "above_valence_band_eV": null, "below_conduction_band_eV": null}, {"charges": "+1/-1", "above_valence_band_eV": null, "below_conduction_band_eV": null}]}, "structure": {"origin_choice": 2, "cell": {"a": 11.141}, "sites": [["Y", "16c", 0, 0, 0], ["Mg", "8b", 0.375, 0.375, 0.375], ["S", "32e", 0.2456, 0.2456, 0.2456]], "relaxed_in": "r²SCAN", "starting_structure": "a calculated one from the Materials Project"}, "ground_state": {"method": "r²SCAN", "program": "our DFT code", "energy_above_hull_meV_per_atom": 11, "magnetic_order": "none"}, "notes_on_the_results": {"notes": ["Charges from +3 to −1 were calculated, in a supercell of 56 atoms whose images lie 11.1 Å apart. There, at one mean-value k-point, away from Γ, VASP relaxed 14 defect structures with PBEsol, and then, with r²SCAN, the best at each charge that the defect held. A relaxation stops, often at its first step in the second functional, once it is predicted to gain under 4 meV more in the first or 8 meV in the second, and that gain is counted. One that runs out of steps may have up to 50 meV left. The size correction (after Kumagai and Oba) uses a static permittivity of 11.8.", "VASP then ran HSE06 on four of the defect's structures and on the perfect cell, with the atoms held. Those are the states that were stable in r²SCAN or might become so, and the hybrid hasn't tested any other charge. The valence-band top is the perfect cell's highest level, moved by r²SCAN's step from its k-point to the true top, and the gap of 2.8 eV is HSE06's by our DFT code.", "The study in r²SCAN has these doubts. The closed shell at a charge of +1 came out unstable beside a stable open one, from whose structure it wasn't started. So a lower form or spin of it may have been missed, and its energy and levels aren't settled. The hybrid ran only on its structures, so a level beside a charge of +1 isn't settled here either.", "As the Fermi level rises through the gap, the defect's charge seems to go from +2 to +1, then −1. (+2/+1) isn't settled, and came out 0.49 eV above the valence-band top and 2.30 eV below the conduction-band bottom. (+1/−1) isn't settled: at a charge of 0, the study in r²SCAN, with self-interaction taken out, traps its hole, and the hybrid binds it less than that study does, and by under 0.6 eV if at all, on a structure from that study. Whatever that state's energy, the charges +1 and −1 cross 0.60 eV above the valence-band top and 2.18 eV below the conduction-band bottom, so the acceptor level is at least that deep. The charge of +1 may not be stable at all, since the state at a charge of 0 may lie lower.", "Counting from the valence-band top, the study from r²SCAN's energies, in the same gap, has (+2/0) at 0.40 eV; (0/−1) at 0.65 eV. That study's energy at a charge of 0 isn't plain r²SCAN's, whose self-interaction tends to spread a carrier. The trapped hole's energy is taken from its orbital, as calculated in the same structure without that carrier. Not all of that study's levels are settled.", "At a charge of −1, it has 6 S at 2.68 Å, where Y had 6 S at 2.74 Å. At a charge of +1, it has 5 S at 2.46 to 2.55 Å, where Y had 6 S at 2.74 Å (of which 1 S is now 3.01 Å away), and lies 0.6 Å off the site, and 2 Mg atoms have moved 1.0 to 1.1 Å away from the defect's site, and two S have formed a bond of 2.14 Å. At a charge of +2, with one unpaired electron and 82% of the atoms' spin on two S, it has 4 S at 2.37 to 2.46 Å, where Y had 6 S at 2.74 Å (of which 2 S are now 3.53 to 3.70 Å away), and lies 1.1 Å off the site, and one S atom has moved 2.3 Å off its site, and two S have formed a bond of 2.09 Å.", "With self-interaction taken out, the study in r²SCAN traps a hole 0.65 eV from the valence-band top, at a charge of 0. Methods can differ by half an eV or more on such a carrier, even on one structure.", "These further numbers aren't settled. A state at a charge of 0 isn't counted, since a carrier is bound less than in r²SCAN with its self-interaction taken out. If it is counted, then by HSE06's own states, at +2, +1, 0 and −1, the metastable (0/−1) lies 0.30 eV above the valence-band top.", "HSE06 often makes so wide a gap too narrow, by a few tenths of an eV or, in the widest, by over 2 eV, so levels may lie further from one edge or both than is given, and one just inside the true gap may be missed."]}, "run_times": {"this_property": ["Our DFT code, r²SCAN single point (14 atoms, 3×3×3 k-mesh): 5 s on 4 vCPUs (Intel Xeon).", "Our DFT code, HSE06 single point (14 atoms, 3×3×3 k-mesh): 12 s on 16 vCPUs (AMD EPYC).", "Our DFT code, r²SCAN single point with band energies (14 atoms, 4×4×4 k-mesh, bands at 4 k-points): 7 s on 4 vCPUs (Intel Xeon).", "Our DFT code, r²SCAN DFPT Γ-point phonons, permittivity and Born charges with their ground state (14 atoms, 4×4×4 k-mesh, further k-points of its own for the field's response): 35 s on 16 vCPUs (AMD EPYC).", "pydefect, finite-size charge corrections, 24 runs: 2 to 4 s each on 4 vCPUs (AMD EPYC), summing to 57 s.", "Its runs, timed or not, include those on the perfect crystal, and the semilocal search for the defect's structures."]}}